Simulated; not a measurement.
{"formula": "Mo4Fe2C", "space_group": "Fd-3m", "property": "Bader charges", "method": {"name": "r²SCAN, with Bader's analysis of the density", "program": "our DFT code", "known_error": "In our tests on over 100 crystals, our DFT code's and VASP's mean charges of an element differed by 0.01 e in the median, and by about 0.3 e at most, in perchlorates, where our DFT code's match a calculation with all the electrons."}, "notes": ["Sites are numbered by element in the order of the structure's list, and are given only where an element's atoms differ by 0.05 e or more.", "A Bader charge is not an oxidation state: in a salt it's usually smaller, and in an alloy it also counts how the atoms share the space.", "Our own script averages the atoms' charges, and gives any maximum of the density on a bond between two like atoms of a non-metal or metalloid to those atoms.", "Electrons between the atoms, as in an electride, count as an atom's unless the density has a maximum there.", "The remaining notes are on the crystal's structure and ground state.", "r²SCAN puts the magnetic metals Cr, Fe and Co too low in energy beside many of their compounds, so one that has been made can seem unstable, most of all where that element is among its competing phases.", "r²SCAN can give a metal moments that are too large, or that the real one lacks, and can choose the wrong order."], "values": {"mean_charges_e": {"Mo": 0.49, "Fe": -0.17, "C": -1.62}, "charges_of_unlike_sites_e": {"Mo1": 0.06, "Mo2": 0.63}, "mean_basin_volumes_Å3": {"Mo": 14.5, "Fe": 11.8, "C": 9.7}}, "structure": {"origin_choice": 2, "cell": {"a": 11.343}, "sites": [["Mo", "16c", 0, 0, 0], ["Mo", "48f", 0.4353, 0.125, 0.125], ["Fe", "32e", 0.2088, 0.2088, 0.2088], ["C", "16d", 0.5, 0.5, 0.5]], "relaxed_in": "r²SCAN", "starting_structure": "a calculated one from the Materials Project"}, "ground_state": {"method": "r²SCAN", "program": "our DFT code", "energy_above_hull_meV_per_atom": 83, "magnetic_order": "ferromagnetic"}, "run_times": {"this_property": ["Our DFT code, r²SCAN single point with Bader charges (28 atoms, 6×6×6 k-mesh, spin-polarised): 73 s on 16 vCPUs (AMD EPYC)."]}}